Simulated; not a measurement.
{"series": "A free film of HfO2, 6 layers of cations thick, with 4 in each, at its crystal's own lattice, with 2 × (H2O taken up) on each face of the cell, doped with 1 × (2 Y for Hf and 1 O vacancy) in the cell", "what_changes": "the phase and its face", "about": "These values are gathered from the members' own records, and the series may have further members that aren't given here. A pair of members is compared in the methods that have both. The methods disagree on it if two put it in opposite orders, each by more than any stated margin, and it's otherwise too close to tell if one is within that margin. Signs are counted likewise. A percentage is null where the mean size is within the margin. Agreement between methods doesn't show that they're right.", "quantities": [{"quantity": "the segregation energy from the middle to the second layer, in eV for each atom of the first-named dopant", "methods_and_checks": ["Single points, in VASP unless another code is named, on r²SCAN+rVV10 structures that the learned potential PET-MAD searched, at 0 K with static nuclei. One-shot HSE06 is HSE06's energy and levels on r²SCAN+rVV10's orbitals, without self-consistency. Each member is in the lowest form that was found to keep its phase and its dopants' depth, and their sites in those needn't be alike. r²SCAN+rVV10's segregation energies, against 4 estimated from annealed surfaces (Y in ZrO2 and Al2O3, Ca in MgO and Mg in Al2O3): 143% off on average (our mark is 50%), and 3 are too large in size; 4 of 4 have the right sign. This missed our marks. Their trends across dopants, and the solution energies, are unchecked. A search with twice the effort, from another seed, found a lower form, by over 0.05 eV a cell, in 3 of 35 of the dopants' depths that keep their phase. The largest gain was 1.05 eV a cell, or 70% of their mean solution energy."], "members": [{"member": "monoclinic (P2₁/c), (-111)", "note": "Its record lists doubts.", "r²SCAN+rVV10": -0.206, "r²SCAN": -0.201, "PBEsol": -0.189, "LDA": -0.206, "one-shot HSE06": -0.196}, {"member": "tetragonal (P4₂/nmc), (101)", "note": "The film leaves its phase with the dopants in the top layer, so no value here counts from that. The undoped film may have such a lower form too, whether or not its own record has found one, so this doesn't show that the dopants cause it.", "r²SCAN+rVV10": -0.001, "r²SCAN": 0.002, "PBEsol": 0.035, "LDA": 0.097, "one-shot HSE06": 0.01}], "agreement": {"margin": 0.03, "all methods": {"on_each_member's_sign": {"agree": 1, "disagree": 0, "too_close_to_tell": 1}, "on_each_pair's_order": {"agree": 1, "disagree": 0}}, "r²SCAN against r²SCAN+rVV10": {"on_each_member's_sign": {"agree": 1, "disagree": 0, "too_close_to_tell": 1}, "on_each_pair's_order": {"agree": 1, "disagree": 0}, "mean_difference": 0.004, "mean_absolute_difference_as_percent_of_the_mean_size": 3.9, "mean_absolute_difference_in_changes_between_members_as_percent_of_their_mean_size": 1.0}, "PBEsol against r²SCAN+rVV10": {"on_each_member's_sign": {"agree": 1, "disagree": 0, "too_close_to_tell": 1}, "on_each_pair's_order": {"agree": 1, "disagree": 0}, "mean_difference": 0.0265, "mean_absolute_difference_as_percent_of_the_mean_size": 25.6, "mean_absolute_difference_in_changes_between_members_as_percent_of_their_mean_size": 9.3}, "LDA against r²SCAN+rVV10": {"on_each_member's_sign": {"agree": 1, "disagree": 0, "too_close_to_tell": 1}, "on_each_pair's_order": {"agree": 1, "disagree": 0}, "mean_difference": 0.049, "mean_absolute_difference_as_percent_of_the_mean_size": 47.3, "mean_absolute_difference_in_changes_between_members_as_percent_of_their_mean_size": 47.8}, "one-shot HSE06 against r²SCAN+rVV10": {"on_each_member's_sign": {"agree": 1, "disagree": 0, "too_close_to_tell": 1}, "on_each_pair's_order": {"agree": 1, "disagree": 0}, "mean_difference": 0.0105, "mean_absolute_difference_as_percent_of_the_mean_size": 10.1, "mean_absolute_difference_in_changes_between_members_as_percent_of_their_mean_size": 0.5}}}, {"quantity": "the solution energy in the middle, against the dopants' and the host's own compounds, in eV for each atom of the first-named dopant", "methods_and_checks": ["Single points, in VASP unless another code is named, on r²SCAN+rVV10 structures that the learned potential PET-MAD searched, at 0 K with static nuclei. One-shot HSE06 is HSE06's energy and levels on r²SCAN+rVV10's orbitals, without self-consistency. Each member is in the lowest form that was found to keep its phase and its dopants' depth, and their sites in those needn't be alike. r²SCAN+rVV10's segregation energies, against 4 estimated from annealed surfaces (Y in ZrO2 and Al2O3, Ca in MgO and Mg in Al2O3): 143% off on average (our mark is 50%), and 3 are too large in size; 4 of 4 have the right sign. This missed our marks. Their trends across dopants, and the solution energies, are unchecked. A search with twice the effort, from another seed, found a lower form, by over 0.05 eV a cell, in 3 of 35 of the dopants' depths that keep their phase. The largest gain was 1.05 eV a cell, or 70% of their mean solution energy."], "members": [{"member": "monoclinic (P2₁/c), (-111)", "note": "Its record lists doubts.", "r²SCAN+rVV10": 0.812, "r²SCAN": 0.817, "PBEsol": 0.746, "LDA": 0.704, "one-shot HSE06": 0.786}, {"member": "tetragonal (P4₂/nmc), (101)", "note": "The film leaves its phase with the dopants in the top layer, so no value here counts from that. The undoped film may have such a lower form too, whether or not its own record has found one, so this doesn't show that the dopants cause it.", "r²SCAN+rVV10": -0.381, "r²SCAN": -0.372, "PBEsol": -0.398, "LDA": -0.48, "one-shot HSE06": -0.376}], "agreement": {"margin": 0.03, "all methods": {"on_each_member's_sign": {"agree": 2, "disagree": 0}, "on_each_pair's_order": {"agree": 1, "disagree": 0}}, "r²SCAN against r²SCAN+rVV10": {"on_each_member's_sign": {"agree": 2, "disagree": 0}, "on_each_pair's_order": {"agree": 1, "disagree": 0}, "mean_difference": 0.007, "mean_absolute_difference_as_percent_of_the_mean_size": 1.2, "mean_absolute_difference_in_changes_between_members_as_percent_of_their_mean_size": 0.3}, "PBEsol against r²SCAN+rVV10": {"on_each_member's_sign": {"agree": 2, "disagree": 0}, "on_each_pair's_order": {"agree": 1, "disagree": 0}, "mean_difference": -0.0415, "mean_absolute_difference_as_percent_of_the_mean_size": 7.0, "mean_absolute_difference_in_changes_between_members_as_percent_of_their_mean_size": 4.1}, "LDA against r²SCAN+rVV10": {"on_each_member's_sign": {"agree": 2, "disagree": 0}, "on_each_pair's_order": {"agree": 1, "disagree": 0}, "mean_difference": -0.104, "mean_absolute_difference_as_percent_of_the_mean_size": 17.4, "mean_absolute_difference_in_changes_between_members_as_percent_of_their_mean_size": 0.8}, "one-shot HSE06 against r²SCAN+rVV10": {"on_each_member's_sign": {"agree": 2, "disagree": 0}, "on_each_pair's_order": {"agree": 1, "disagree": 0}, "mean_difference": -0.0105, "mean_absolute_difference_as_percent_of_the_mean_size": 2.6, "mean_absolute_difference_in_changes_between_members_as_percent_of_their_mean_size": 2.6}}}]}